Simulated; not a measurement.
{"formula": "Ti2Pd2AlSb", "space_group": "I-42d", "property": "point defect", "of": {"defect": "C on Sb's site"}, "method": {"name": "HSE06 supercell at one k-point, with the atoms held where r²SCAN left them after a search in PBEsol, and corrected for its size", "program": "VASP 6.6.1, with our DFT code for the band gap and the permittivities, and pydefect 0.10.1 for the correction"}, "notes": ["Charges from +1 to −1 were calculated, in a supercell of 60 atoms whose images lie 11.4 Å apart. There, at one mean-value k-point, away from Γ, VASP relaxed nine defect structures with PBEsol, and then, with r²SCAN, the best at each charge that the defect held. A relaxation stops, often at its first step in the second functional, once it is predicted to gain under 4 meV more in the first or 8 meV in the second, and that gain is counted. One that runs out of steps may have up to 50 meV left. The size correction (after Kumagai and Oba) uses a static permittivity of 27 to 28 by axis.", "This method has missed carriers that trap themselves on low-spin Co in its oxides, so it may miss one on Pd here, and a level near a band edge may in truth be deeper.", "Only the nearest neighbours are listed, so longer bonds may be left out.", "The remaining notes are on the crystal's structure and ground state.", "In an intermetallic compound, boride, carbide or silicide of a transition metal, the gap in r²SCAN can be too wide as well as too narrow."], "caution": "Some of these results are doubtful; see the notes after them.", "values": {"host_band_gap_eV": 0.86, "stable_charges": [1, 0, -1], "transition_levels": [{"charges": "+1/0", "above_valence_band_eV": 0.18, "below_conduction_band_eV": 0.69}, {"charges": "0/-1", "above_valence_band_eV": 0.4, "below_conduction_band_eV": 0.46}]}, "structure": {"cell": {"a": 6.075, "c": 12.145}, "sites": [["Ti", "8c", 0, 0, 0.2448], ["Pd", "8d", 0.2383, 0.25, 0.125], ["Al", "4a", 0, 0, 0], ["Sb", "4b", 0, 0, 0.5]], "relaxed_in": "r²SCAN", "starting_structure": "a calculated one from the Open Quantum Materials Database"}, "ground_state": {"method": "r²SCAN", "program": "our DFT code", "energy_above_hull_meV_per_atom": 59, "magnetic_order": "none"}, "notes_on_the_results": {"notes": ["VASP then ran HSE06 on three of the defect's structures and on the perfect cell, with the atoms held. Those are the states that were stable in r²SCAN or might become so, and the hybrid hasn't tested any other charge. The valence-band top is the perfect cell's highest level, moved by r²SCAN's step from its k-point to the true top, and the gap of 0.9 eV is HSE06's by our DFT code. These values leave out spin–orbit coupling, which narrows the ground state's gap by 0.03 eV.", "As the Fermi level rises through the gap, the defect's charge goes from +1 to 0, then −1. (+1/0) lies 0.18 eV above the valence-band top and 0.69 eV below the conduction-band bottom. (0/−1) lies 0.40 eV above the valence-band top and 0.46 eV below the conduction-band bottom.", "Counting from the valence-band top, the study from r²SCAN's energies, in the same gap, has (+1/−1) at 0.25 eV. Not all of that study's levels are settled.", "At a charge of −1, it has 4 Pd at 2.48 to 2.52 Å and 6 Ti at 2.87 to 3.02 Å, where Sb had 4 Pd at 2.67 Å and 6 Ti at 3.04 to 3.10 Å. At a charge of 0, with one unpaired electron and 70% of the atoms' spin on four Ti, it has 3 Pd at 2.30 to 2.43 Å and 3 Ti at 2.38 to 2.62 Å, where Sb had 4 Pd at 2.67 Å and 6 Ti at 3.04 to 3.10 Å (of which 3 Ti are now 3.55 to 3.61 Å away and 1 Pd is now 3.48 Å away), and lies 0.9 Å off the site. At a charge of +1, it has 3 Pd at 2.26 to 2.39 Å and 3 Ti at 2.41 to 2.59 Å, where Sb had 4 Pd at 2.67 Å and 6 Ti at 3.04 to 3.10 Å (of which 3 Ti are now 3.63 to 3.71 Å away and 1 Pd is now 3.53 Å away), and lies 0.9 Å off the site.", "The charge 0 is stable by only 0.11 eV, which is within this method's error, so it may not be stable at all."], "on_the_method": {"known_error": "Only two deep acceptors' levels were checked, which were 0.06 and 0.13 eV deeper than measured."}}, "run_times": {"this_property": ["Our DFT code, r²SCAN single point (12 atoms, 75 k-points): 6 s on 4 vCPUs (AMD EPYC).", "Our DFT code, HSE06 single point with band energies (12 atoms, 75 k-points, bands at 2 k-points): 3.9 min on 16 vCPUs (Intel Xeon).", "Our DFT code, r²SCAN single point with band energies (12 atoms, 75 k-points, bands at 4 k-points): 15 s on 4 vCPUs (Intel Xeon).", "Our DFT code, r²SCAN DFPT Γ-point phonons, permittivity and Born charges with their ground state (12 atoms, 200 k-points, further k-points of its own for the field's response): 2.5 min on 16 vCPUs (Intel Xeon).", "pydefect, finite-size charge corrections, 10 runs: 2 to 3 s each on 4 vCPUs (AMD EPYC), summing to 22 s.", "Its runs, timed or not, include those on the perfect crystal, and the semilocal search for the defect's structures."]}}